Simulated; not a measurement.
{"formula": "C12H13NO6", "space_group": "P-1", "property": "effective masses", "method": {"name": "r²SCAN+rVV10 without spin–orbit coupling or phonons, as the bare bands' conductivity masses, averaged over each edge's carriers at 300 K", "program": "The DFT code and BoltzTraP2 26.3.1"}, "notes": ["A carrier's mass is the harmonic mean over directions.", "The distance to the next band is the least at one k-point, among the states within 0.1 eV of the edge.", "A density-of-states mass gives the effective density of states at 300 K, and can lie under the conductivity mass where a band isn't parabolic.", "Coordinates of k are in the reciprocal axes of the conventional cell.", "The remaining notes are on the crystal's structure and ground state.", "In a crystal of molecules, the gap in r²SCAN+rVV10 was typically 35 to 45% narrower than by G₀W₀ in our tests."], "caution": "Some of these results are doubtful; see the notes after them.", "structure": {"cell": {"a": 6.537, "b": 8.942, "c": 10.817, "alpha": 93.1, "beta": 108.5, "gamma": 107.26}, "sites": [["C", "2i", 0.0398, 0.3009, 0.2941], ["C", "2i", 0.0608, 0.8232, 0.1295], ["C", "2i", 0.1871, 0.7297, 0.0797], ["C", "2i", 0.2043, 0.9083, 0.2702], ["C", "2i", 0.2541, 0.4211, 0.2981], ["C", "2i", 0.3334, 0.364, 0.6908], ["C", "2i", 0.3473, 0.563, 0.3871], ["C", "2i", 0.3618, 0.3864, 0.213], ["C", "2i", 0.421, 0.833, 0.0918], ["C", "2i", 0.4297, 0.5052, 0.7807], ["C", "2i", 0.4405, 0.0059, 0.2811], ["C", "2i", 0.4446, 0.3296, 0.6082], ["H", "2i", 0.0277, 0.9105, 0.0657], ["H", "2i", 0.1043, 0.2566, 0.8749], ["H", "2i", 0.0963, 0.6734, 0.9769], ["H", "2i", 0.1285, 0.9859, 0.3072], ["H", "2i", 0.1889, 0.7479, 0.6275], ["H", "2i", 0.1696, 0.2809, 0.683], ["H", "2i", 0.2079, 0.6354, 0.1385], ["H", "2i", 0.2234, 0.8217, 0.3375], ["H", "2i", 0.2632, 0.5857, 0.4541], ["H", "2i", 0.2855, 0.2754, 0.1446], ["H", "2i", 0.3112, 0.964, 0.8014], ["H", "2i", 0.3988, 0.6352, 0.917], ["H", "2i", 0.4311, 0.1771, 0.4693], ["O", "2i", 0.0448, 0.6618, 0.6176], ["O", "2i", 0.0508, 0.8242, 0.7852], ["O", "2i", 0.3143, 0.5314, 0.8582], ["O", "2i", 0.3416, 0.1899, 0.5249], ["O", "2i", 0.4417, 0.8754, 0.633], ["O", "2i", 0.4762, 0.1897, 0.9806], ["N", "2i", 0.4721, 0.0374, 0.8082]], "relaxed_in": "r²SCAN+rVV10", "starting_structure": "a measured one from the Crystallography Open Database"}, "values": {"electron_mass_mₑ": 6.7, "electron_masses_by_direction_mₑ": {"at 29° from [10−1]": 3.5, "at 3° from [111]": 8.7, "at 13° from [1−11]": 20}, "electron_density_of_states_mass_mₑ": 7.6, "effective_density_of_conduction_states_at_300_K_per_cm3": 5.3e+20, "conduction_bottom_at": "zone-boundary point k = (−0.5, 0.5, 0.5)", "distance_to_the_next_conduction_band_eV": 0.0, "hole_mass_mₑ": 10, "hole_masses_by_direction_mₑ": {"at 2° from c": 5.4, "at 7° from [1−10]": 14, "at 24° from [110]": 29}, "hole_density_of_states_mass_mₑ": 6.9, "effective_density_of_valence_states_at_300_K_per_cm3": 4.5e+20, "valence_top_at": "zone-boundary point k = (0, 0, 0.5)", "distance_to_the_next_valence_band_eV": 0.35}, "ground_state": {"method": "r²SCAN+rVV10", "program": "dft", "energy_above_hull_meV_per_atom": 159, "magnetic_order": "none"}, "notes_on_the_results": {"notes": ["HSE06 puts the conduction bottom at zone-boundary point k = (0.5, −0.5, 0), so the electrons' masses may differ from these."], "on_the_method": {"known_error": "We have no test on crystals of molecules or on bands as narrow as its electrons' and holes', whose masses depend strongly on the functional, and whose real carriers often hop as small polarons."}}, "run_times": {"this_property": ["r²SCAN+rVV10 single point with band energies, 6 runs (64 atoms, 18 k-points): from 11 s (bands at 14 k-points) to 1.7 min (bands at 320 k-points) on 16 vCPUs, summing to 4.5 min.", "BoltzTraP2, band interpolation and Boltzmann transport (64 atoms, 6 bands, 321 irreducible k-points): 5 s on 4 vCPUs (AMD EPYC).", "Together these used 72 vCPU-minutes."]}}